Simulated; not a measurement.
{"formula": "CaCuMg6O8", "space_group": "P4/mmm", "property": "magnetic ground state among collinear orders", "method": {"name": "r²SCAN+U (U = 3 eV on Cu)", "program": "dft", "known_error": "It can choose the wrong order, or give one to a crystal that really has none, and on three antiferromagnets of divalent Cu in our tests, r²SCAN with a U made the strongest coupling 1.3 to 1.9 times the measured one. Its competing phases and elements may have used any of our builds. Put on one zero, their energies agreed within 0.13 meV per atom in nine of ten, but about one magnetic run in fifty ended in another state."}, "notes": ["The moments are spins alone, and a site's is that within a sphere whose radius is about 0.4 of its atom's shortest bond.", "A label such as O2 counts that element's sites, in the structure's order."], "caution": "Some of these results are doubtful; see the notes after them.", "values": {"magnetic_order": "ferromagnetic", "kind_of_order_is_decided_in_this_method": false, "net_moment_μB_per_formula_unit": 1.0, "magnetisation_T": 0.073, "site_moments_μB": {"Cu": 0.65, "O2": 0.09, "O4": 0.08}, "spin_polarisation_at_fermi_level_percent": -100, "whole_band_gap_of_the_insulating_spin_eV": 3.32, "list_of_orders": [{"order": "spins opposed in none of the Cu–Cu pairs at 4.34 Å and all at 8.46 Å", "energy_meV_per_magnetic_atom": 0.0}, {"order": "parallel spins", "energy_meV_per_magnetic_atom": 0}, {"order": "spins opposed in half of the Cu–Cu pairs at 4.34 Å and all at 8.46 Å", "energy_meV_per_magnetic_atom": 17.2}, {"order": "spins opposed in half of the Cu–Cu pairs at 4.34 Å and none at 8.46 Å", "energy_meV_per_magnetic_atom": 17.4}, {"order": "spins opposed in all of the Cu–Cu pairs at 4.34 Å and all at 8.46 Å", "energy_meV_per_magnetic_atom": 23}]}, "structure": {"cell": {"a": 4.339, "c": 8.46}, "sites": [["Ca", "1a", 0, 0, 0], ["Cu", "1c", 0.5, 0.5, 0], ["Mg", "1b", 0, 0, 0.5], ["Mg", "1d", 0.5, 0.5, 0.5], ["Mg", "4i", 0, 0.5, 0.2525], ["O", "2e", 0, 0.5, 0.5], ["O", "2f", 0, 0.5, 0], ["O", "2g", 0, 0, 0.2648], ["O", "2h", 0.5, 0.5, 0.2474]], "relaxed_in": "r²SCAN+U (U = 3 eV on Cu)", "starting_structure": "a calculated one from the Materials Project"}, "ground_state": {"method": "r²SCAN+U", "program": "dft", "energy_above_hull_meV_per_atom": 102}, "notes_on_the_results": {"notes": ["By their coarse meshes of k-points, the list's energies can be several meV off.", "The polarisation is averaged over about 0.1 eV, and is negative since it favours the minority spin.", "Another structure of this formula, one from the Materials Project in space group P4/mmm too but with its atoms arranged differently, lies 10 meV per atom below the crystal.", "The magnetic order is undecided, since the lowest states are too close to rank with confidence. One of them has opposed spins and no net moment, and the values are for another. The pairs that O bridges at over 140° are Cu–O–Cu at 4.34 Å (180°).", "This is the lowest state found from eight collinear starts. The list's distances and energies, per Cu, are from rougher runs with fewer k-points, on the structure relaxed from parallel spins. With the full k-points, and relaxed only where that promised a gain, the best other state lies within 0.1 meV per Cu of it. The list leaves out further states, from +23 up.", "The Cu ions lie on a symmetry axis and, by a rough count from the net moment, may have their d level partly filled, and no run started from a Jahn–Teller distortion that alternates from ion to ion. So r²SCAN+U could have missed a gap that needs such a distortion, or an order of the orbitals or charges.", "The electrons with a U may settle in several states, and this is the lowest that a search found in this cell.", "The ground state's Fermi level lies about 0.7 eV below a gap of about 2.3 eV, with 1 hole between them for every 16 atoms. It is a half-metal, with its gap in the majority spin.", "The crystal comes out as a metal with its U, which suits insulators: a U favours moments, and an order of charges or orbitals that would open a gap can be missed."]}}